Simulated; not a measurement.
{"formula": "Y5In6", "space_group": "Immm", "property": "electric field gradients and quadrupole couplings", "method": {"name": "r²SCAN", "program": "dft", "known_error": "In our tests on 74 crystals, 83 quadrupole couplings of various elements lay typically 10% from the measured ones, and within 25% four times in five, though small ones can be far off."}, "notes": ["The gradients are for atoms at rest. Vzz is the tensor's principal value of largest size. A coupling is the size of eQVzz/h, for the isotope's tabulated quadrupole moment Q (Stone, IAEA, INDC(NDS)-0833, 2021). A site's number counts its element's sites in the structure's order.", "Spin–orbit coupling is left out, which can move the gradients at and beside In. In our tests it moved some heavy elements' by next to nothing, and Bi's in Bi₂Se₃ by over half."], "caution": "Some of these results are doubtful; see the notes after them.", "values": {"sites": {"Y1": {"Vzz_1e21_V_per_m2": -4.04, "asymmetry": 0.23}, "Y2": {"Vzz_1e21_V_per_m2": 1.74, "asymmetry": 0.06}, "Y3": {"Vzz_1e21_V_per_m2": -1.29, "asymmetry": 0.61}, "In1": {"Vzz_1e21_V_per_m2": 12.1, "asymmetry": 0.18, "Vzz_axis": "along a", "isotope": "115In", "quadrupole_coupling_size_MHz": 225, "highest_NQR_line_MHz": 37.4}, "In2": {"Vzz_1e21_V_per_m2": 8.46, "asymmetry": 0.24, "Vzz_axis": "towards a neighbouring Y", "isotope": "115In", "quadrupole_coupling_size_MHz": 158, "highest_NQR_line_MHz": 26.2}}}, "structure": {"cell": {"a": 5.262, "b": 7.312, "c": 15.73}, "sites": [["Y", "2a", 0, 0, 0], ["Y", "4i", 0, 0, 0.3218], ["Y", "4j", 0.5, 0, 0.1585], ["In", "4h", 0, 0.2107, 0.5], ["In", "8l", 0, 0.2717, 0.1554]], "relaxed_in": "r²SCAN", "starting_structure": "a calculated one from the Alexandria database"}, "ground_state": {"method": "r²SCAN", "program": "dft", "energy_above_hull_meV_per_atom": 100, "magnetic_order": "none"}, "notes_on_the_results": {"notes": ["By Löwdin's projections, In1's p orbital along the axis of Vzz holds 0.60 electrons, and the two across it 0.78 each on average; In2's p orbital along the axis of Vzz holds 0.68 electrons, and the two across it 0.81 each on average. These counts move charge from anions to cations, so they compare only between sites with like neighbours, and to about 0.03 electron. In our tests an imbalance of under 0.2 electron followed the gradient poorly.", "At Y1, Y2 and Y3, a coarser mesh of k-points may change the gradient by up to a quarter, or by 0.04 × 10²¹ V/m² where it is small."]}, "run_times": {"this_property": ["r²SCAN single point with electric field gradients, 2 runs (11 atoms): 8 s (576 k-points) and 8 s (320 k-points) on 16 vCPUs (AMD EPYC).", "r²SCAN single point (11 atoms, 320 k-points): 20 s on 16 vCPUs (Intel Xeon).", "Together these used 9.6 vCPU-minutes."]}}